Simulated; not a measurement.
{"formula": "Mn4Co3Pt", "space_group": "Pmmm", "property": "relaxed structure and formation energy", "method": {"name": "r²SCAN", "program": "dft", "known_error": "On magnetic metals in our tests, it missed measured formation enthalpies by 0.08 eV per atom and volumes by 2% on average. Its competing phases and elements may have used any of our builds. Put on one zero, their energies agreed within 0.13 meV per atom in nine of ten, but about one magnetic run in fifty ended in another state."}, "notes": ["A learned potential took the relaxation's first steps, and DFT finished it. No distortion of lower symmetry was looked for, except any that an order of spins or orbitals brings, so the crystal may be unstable against one.", "The values with spin–orbit coupling rest on a further run, with no atom moved and the spins started along c. All the others leave it out.", "The hull is built from a list of measured and predicted phases of these elements, in the same method. Most of those were relaxed by a learned potential and then loosely by DFT, which in a few left the potential's cell as it was.", "In our tests the cohesive energies of 22 transition metals missed by 0.4 eV per atom on average, and a compound carries its elements' errors in proportion.", "The states at the Fermi level are averaged over about 0.1 eV.", "A label such as Mn1 counts that element's sites, in the structure's order.", "The formation energy is relative to antiferromagnetic δ-Mn (lower in r²SCAN than its usual form), ferromagnetic fcc Co (lower in r²SCAN than its usual form) and fcc Pt.", "Our list of phases has no other structure of this formula, so none was compared.", "r²SCAN puts the magnetic metals Cr, Fe and Co too low in energy beside many of their compounds, so one that has been made can seem unstable, most of all where that element is among its competing phases. In our tests, the formation energies of CoSb, Co₂P, Zr₂Co, HfCo₂, FeGe, FeSi and Cr₃Si lay about 0.1 to 0.2 eV per atom above measured ones, but those of Pt's alloys with Cr or Fe (CrPt₃, FePt, FePt₃ and Fe₃Pt) lay about as far below.", "r²SCAN can give a metal moments that are too large, or that the real one lacks, and can choose the wrong order.", "r²SCAN's large moments on Mn made several metals' volumes over 5% too large in our tests."], "values": {"formation_energy_eV_per_atom": -0.247, "energy_above_hull_meV_per_atom": 85, "cohesive_energy_eV_per_atom": 4.34, "band_gap_eV": 0.0, "states_at_fermi_level_per_eV_per_atom": 0.73, "unenhanced_sommerfeld_coefficient_mJ_per_K2_per_mol_of_atoms": 1.72, "density_g_per_cm3": 9.86, "volume_Å3_per_atom": 12.45, "magnetic_order": "ferromagnetic", "kind_of_order_is_decided_in_this_method": true, "net_moment_μB_per_formula_unit": 17.12, "formation_energy_with_spin_orbit_eV_per_atom": -0.246, "band_gap_with_spin_orbit_eV": 0.0, "states_at_fermi_level_with_spin_orbit_per_eV_per_atom": 0.74, "dimensions_of_bonding": 3, "is_polar": false, "nearest_neighbours_Å": {"Mn–Co": 2.42, "Mn–Pt": 2.54}, "neighbours": {"Mn1": "8 Co (4 at 2.50 and 4 at 2.54 Å) and 6 Mn (4 at 2.83 and 2 at 2.92 Å)", "Mn2": "4 Pt at 2.54 Å, 4 Co at 2.54 Å and 6 Mn (2 at 2.92 and 4 at 3.01 Å)", "Mn3": "6 Co (2 at 2.42 and 4 at 2.54 Å), 2 Pt at 2.63 Å and 6 Mn (2 at 2.83, 2 at 2.92 and 2 at 3.01 Å)", "Co1": "8 Mn (4 at 2.42 and 4 at 2.54 Å) and 6 Co (4 at 2.91 and 2 at 2.92 Å)", "Co2": "8 Mn (2 at 2.50 and 6 at 2.54 Å), 4 Co (2 at 2.91 and 2 at 2.92 Å) and 2 Pt at 2.94 Å", "Pt": "8 Mn (4 at 2.54 and 4 at 2.63 Å), 2 Pt at 2.92 Å and 4 Co at 2.94 Å"}, "lowest_mixture_of_other_formulas": [{"formula": "MnCo2", "space_group": "Cmmm", "share_of_atoms": 0.375, "formation_energy_eV_per_atom": -0.151, "structure_is_from": "our own calculations"}, {"formula": "Mn2Co", "space_group": "I4/mmm", "share_of_atoms": 0.375, "formation_energy_eV_per_atom": -0.227, "structure_is_from": "our own calculations"}, {"formula": "MnPt", "space_group": "P4/mmm", "share_of_atoms": 0.25, "formation_energy_eV_per_atom": -0.76, "structure_is_from": "the Materials Project"}], "energy_above_that_mixture_meV_per_atom": 85}, "structure": {"cell": {"a": 2.916, "b": 4.15, "c": 8.231}, "sites": [["Mn", "1a", 0, 0, 0], ["Mn", "1c", 0, 0, 0.5], ["Mn", "2r", 0, 0.5, 0.2345], ["Co", "1f", 0.5, 0.5, 0], ["Co", "2s", 0.5, 0, 0.2473], ["Pt", "1h", 0.5, 0.5, 0.5]], "relaxed_in": "r²SCAN", "before_relaxation": {"source": "a calculated one from the Alexandria database", "space_group": "Pmmm", "cell": {"a": 2.933, "b": 4.167, "c": 8.262}, "sites": [["Mn", "1a", 0, 0, 0], ["Mn", "1c", 0, 0, 0.5], ["Mn", "2r", 0, 0.5, 0.2349], ["Co", "1f", 0.5, 0.5, 0], ["Co", "2s", 0.5, 0, 0.2468], ["Pt", "1h", 0.5, 0.5, 0.5]]}}, "run_times": {"relaxation_and_ground_state": ["The learned potential PET-OMat, first guess at the structure, which DFT may not use (8 atoms): 11 s on 4 vCPUs (Intel Xeon).", "r²SCAN single point, 18 runs (spin-polarised): from 10 s (8 atoms, 80 k-points) to 32 s (8 atoms, 448 k-points, light settings) on 4 vCPUs (AMD EPYC), summing to 7.1 min.", "r²SCAN single point, 27 runs (spin-polarised): from 11 s (16 atoms, 210 k-points, light settings) to 73 s (16 atoms, 240 k-points, light settings) on 16 vCPUs, summing to 15 min.", "r²SCAN relaxation, 11 runs (spin-polarised): from 12 s (8 atoms, 378 k-points, 6 steps) to 80 s (16 atoms, 192 k-points, 9 steps) on 16 vCPUs, summing to 5.7 min.", "r²SCAN single point, with its SCF unconverged (8 atoms, 420 k-points, spin-polarised, light settings): 3.7 min on 4 vCPUs (AMD EPYC).", "r²SCAN single point (8 atoms, 420 k-points, spin-polarised, light settings): 81 s on 16 vCPUs (Intel Xeon).", "r²SCAN single point (8 atoms, 420 k-points, spin-polarised, light settings): 80 s on 4 vCPUs (AMD EPYC).", "r²SCAN single point with band energies (8 atoms, 864 k-points, bands at 350 k-points, spin-polarised): 26 s on 16 vCPUs (AMD EPYC).", "r²SCAN single point with density of states (8 atoms, 216 k-points, 1,728-point k-mesh for the density of states, spin-polarised): 23 s on 16 vCPUs (Intel Xeon).", "r²SCAN+SOC single point with density of states (8 atoms, 216 k-points, 1,728-point k-mesh for the density of states): 30 s on 16 vCPUs (AMD EPYC).", "Together these used 6.9 vCPU-hours."]}}